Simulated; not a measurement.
{"title": "SnCl₄(g) → SnCl₃* + Cl*, at neighbouring atoms of two dimers in one row (bare Ge and bare Sn) on otherwise H-covered Ge(001)-2×1", "sort": "dissociative adsorption", "process": "epitaxy on Ge from the vapour, or its doping, pretreatment or contamination", "equation": "SnCl₄(g) → SnCl₃* + Cl*", "surface": "H-covered Ge(001)-2×1: rows of dimers, eight to a cell. Each dangling bond bears H, except at the reacting site. The site is neighbouring atoms of two dimers in one row (Ge and Sn), which are bare. What it costs to uncover a site isn't counted. In the equation, * marks a group on the surface.", "molecules": ["tin tetrachloride"], "series": [{"series": "dissociative adsorption, as the reaction changes (crystal: Ge; face: (001)-2×1; cover of the other sites: H; at neighbouring atoms of two dimers in one row (bare Ge and bare Sn))", "what_changes": "the reaction", "here": "SnCl₄(g) → SnCl₃* + Cl*"}, {"series": "dissociative adsorption, as the site changes (reaction: SnCl₄(g) → SnCl₃* + Cl*; crystal: Ge; face: (001)-2×1; cover of the other sites: H; site's atoms: Ge and Sn)", "what_changes": "the site", "here": "at neighbouring atoms of two dimers in one row (bare Ge and bare Sn)"}], "method": {"slab": "The slab has 7 atomic layers, and was built at the bulk's r²SCAN+rVV10 lattice constants. Its lowest two layers are held, as is the underside's ending of H. The top's reconstruction and cover were chosen, and weren't tested against others. For this record DFT relaxed all but the 64 held atoms of the slab's 158 (SnGe₁₁₁H₄₆), in a periodic cell of 16.00 by 16.00 Å at 90° (2.56 nm²) that is 30 Å high.", "dft": "Plane-wave PAW DFT in our DFT code, with a cutoff of 510 eV (around which the plane waves fade out), the single k-point (0.25, 0.25), Gaussian smearing of 0.02 eV and a dipole correction. Each gas is one molecule in a box, at the same cutoff. Structures were converged on r²SCAN+rVV10's own forces, to 0.03 eV/Å unless a doubt says otherwise, by our optimiser, in which a learned potential only chooses the next point. Each energy is then a single point with a search for lower electronic states, magnetic ones included. The values in HSE06-D3(BJ), rev-vdW-DF2 and RPBE are such single points on r²SCAN+rVV10's structures, and not those methods' own minima or saddles. RPBE has no dispersion term, so can put a state that dispersion binds, as it does a large adsorbed molecule, far too high.", "search": "Paths were searched with the potential PET-MAD (PET-MAD-S 1.6, learned from r²SCAN without spin), with D3(BJ) added. From 2 choices of reacting atoms it relaxed 120 poses with the bonds half made, tried to climb from 19 of them to saddles, and drove the bonds from 10 other starts, and found 9 paths, repeats included. The choices were of these sorts: SnCl₃ goes to the Ge atom and Cl to the Sn atom; SnCl₃ goes to the Sn atom and Cl to the Ge atom. One of the lowest paths was then tried in DFT. A lower path, or another reaction altogether, may exist. Any barrier between the gas and the path's start wasn't searched for in DFT.", "clusters": "A value “on a cluster” is the slab's in HSE06-D3(BJ), plus the named method's less HSE06-D3(BJ)'s on H14Cl4Ge8Sn2, which is cut from each structure around the reacting atoms, with H on its 12 cut bonds. A gas is its own cluster. Those runs are our DFT code's, all-electron and scalar-relativistic, with the functionals in x2c-TZVPPall with added diffuse functions, and with no counterpoise correction. Whatever the cluster leaves out, such as most of a molecule's binding by dispersion, stays the hybrid's. As a test of the cut, the change from r²SCAN+rVV10 to HSE06-D3(BJ) in the reaction energy differs by 0.13 eV between cluster and slab, or 5% of that value.", "zero_point_terms": "They are harmonic, from the vibrations of 14 atoms at and around the reacting bonds, with all the others held. Each is for r²SCAN+rVV10's own states, and needn't suit a method whose value is between others."}, "known_errors": ["This sort of step missed our check against measurements. Against 3 measured activation energies of hydrides' and HCl's sticking on Si(001) and Ge(001), with zero-point terms added and the lowest of our mechanisms for each, r²SCAN+rVV10 was off by 0.33 eV on average (98% of their mean size), and too low in each. On the same structures the error was 0.26 eV (77%) in HSE06-D3(BJ), 0.21 eV (62%) in rev-vdW-DF2, 0.19 eV (57%) in RPBE. An apparent activation energy of sticking is only a rough measure of the saddle's energy from the gas.", "In 94 random steps of this kind, a second search with two to four times the tries found a path more than 0.1 eV lower, or one with no barrier, in 6, where barriers averaged 1.0 eV. Six slower ones hadn't ended, and neither search can find a mechanism that wasn't among its routes.", "On our structures, mostly of non-metals, VASP's single points repeated 133 of r²SCAN+rVV10's barriers to 0.008 eV on average (1% of their mean size), and 159 reaction energies to 0.012 eV (1%). A finer k-mesh moved such values by under 0.01 eV on average (under 1%), and by 0.17 eV at most.", "Energies are electronic ones, extrapolated to no smearing, with no zero-point, thermal or entropy terms and no spin–orbit coupling. They hold for this slab and coverage, and the slab's size wasn't varied for this case."], "reacting_bonds": {"site_and_mechanism": "SnCl₃ goes to the Sn atom and Cl to the Ge atom", "bonds_to_form": ["Sn159–Sn15", "Cl160–Ge11"], "bonds_to_break": ["Sn159–Cl160"]}, "outcome": "No barrier was found along this path. DFT followed it downhill to the reacted state. It starts 0.25 eV below the reactants apart, with the gas's nearest atom 3.6 Å from one of the surface's.", "values": [{"quantity": "barrier from the path's start to its end", "definition": "No saddle was found, in r²SCAN+rVV10. The other methods didn't test that.", "eV": {"r²SCAN+rVV10": 0.0}}, {"quantity": "reaction energy", "definition": "The energy of the path's end less that of the reactants apart. It's negative where the step releases energy. The product is the minimum in which this path ends, and may not be the lowest.", "eV": {"r²SCAN+rVV10": -2.55, "HSE06-D3(BJ)": -2.84, "rev-vdW-DF2": -2.21, "RPBE": -1.39, "ωB97M-V on a cluster": -2.79}, "agreement": "The slab's 3 methods with dispersion agree on the sign, and span 0.63 eV, or 25% of r²SCAN+rVV10's value. RPBE, without dispersion, has the same sign as r²SCAN+rVV10.", "zero_point_term_to_add_eV": {"r²SCAN+rVV10": 0.03}}, {"quantity": "reaction energy to the lowest product found", "definition": "The same equation's energy, to the lowest product of a separate search over sites and conformers, which a learned potential proposed and DFT relaxed. No path to that product was calculated. This case's series take this value. Its route or site, before it relaxed: SnCl₃ goes to the Ge atom and Cl to the Sn atom. In it Ge11 is bonded to Ge27, Ge23, Ge12 and Sn159; Sn15 is bonded to Cl160, Ge31, Ge27 and Ge16; Sn159 is bonded to Cl163, Cl161, Cl162 and Ge11; Cl160 is bonded to Sn15. It's the lower of the two in r²SCAN+rVV10, but in RPBE the product of the plain reaction energy lies lower.", "eV": {"r²SCAN+rVV10": -2.6, "HSE06-D3(BJ)": -2.88, "rev-vdW-DF2": -2.22, "RPBE": -1.25}, "agreement": "The slab's 3 methods with dispersion agree on the sign, and span 0.66 eV, or 25% of r²SCAN+rVV10's value. RPBE, without dispersion, has the same sign as r²SCAN+rVV10."}], "states": {"about": "All of these are r²SCAN+rVV10's, unless a key names another method. An atom's number is its place in the cell, and a bonded neighbour is any atom within about 1.3 times the sum of the covalent radii, which at a saddle can be a mere contact. Energies count from the surface before the step, with any arriving gas far away. Stiff vibrations are the harmonic ones above 1300 cm⁻¹, of the atoms around the reacting bonds alone. Bader's charges are left out where their basins were doubtful, and on a slab with covalent bonds between like atoms, where their signs can mislead. Löwdin's are on another scale, and are too positive by the electrons that their orbitals miss, as their mean shows. A slab's gap and edges are those of the whole thin slab at its k-points, surface states and underside included, so they aren't the material's own. Those points omit Γ, so they can overstate even the slab's gap, and serve only to compare states. Where a molecule has no bound empty level, its LUMO is a state of its box. The dipole is the whole cell's, and is positive where its positive end is on top.", "in_order": [{"state": "the surface before the step", "is": "a minimum", "stiff_vibrations_per_cm": [2020, 2049], "bonded_neighbours_Å": {"Ge11": "Ge27 2.40, Ge23 2.41, Ge12 2.50", "Sn15": "Ge31 2.71, Ge27 2.72, Ge16 2.77"}, "loewdin_charges_e": {"Ge11": 0.2, "Sn15": 0.08, "mean of all atoms": 0.03}, "gap_eV": {"r²SCAN+rVV10": 0.88, "HSE06-D3(BJ)": 1.23}, "band_edges_from_the_vacuum_eV": {"r²SCAN+rVV10": {"highest_filled": -5.06, "lowest_empty": -4.17}, "HSE06-D3(BJ)": {"highest_filled": -5.19, "lowest_empty": -3.97}}, "dipole_e_Å": 0.15}, {"state": "the arriving gas", "is": "a molecule of SnCl₄", "lengths_Å": {"Sn159–Cl160": 2.29}, "bonded_neighbours_Å": {"Sn159": "Cl160 2.29, Cl163 2.30, Cl161 2.30, Cl162 2.30", "Cl160": "Sn159 2.29"}, "loewdin_charges_e": {"Sn159": 1.33, "Cl160": -0.27, "mean of all atoms": 0.05}, "homo_lumo_gap_eV": {"r²SCAN+rVV10": 4.75, "HSE06-D3(BJ)": 5.72}}, {"state": "the path's start", "is": "no minimum, but the point from which DFT's free relaxation began, as the potential's search placed it", "energy_eV": -0.25, "lengths_Å": {"Sn159–Sn15": 4.68, "Cl160–Ge11": 4.62, "Sn159–Cl160": 2.3}}, {"state": "the path's end", "is": "a minimum", "energy_eV": -2.55, "lengths_Å": {"Sn159–Sn15": 2.82, "Cl160–Ge11": 2.19, "Sn159–Cl160": 4.32}, "stiff_vibrations_per_cm": [2066, 2069], "bonded_neighbours_Å": {"Ge11": "Cl160 2.19, Ge23 2.43, Ge27 2.44, Ge12 2.50", "Sn15": "Ge27 2.60, Ge31 2.61, Ge16 2.67, Sn159 2.82", "Sn159": "Cl162 2.34, Cl161 2.34, Cl163 2.37, Sn15 2.82", "Cl160": "Ge11 2.19"}, "loewdin_charges_e": {"Ge11": 0.31, "Sn15": 0.18, "Sn159": 0.97, "Cl160": -0.26, "mean of all atoms": 0.03}, "gap_eV": {"r²SCAN+rVV10": 1.77, "HSE06-D3(BJ)": 2.16}, "dipole_e_Å": -0.61}]}, "structures": {"about": "Positions in Å of the reacting groups and the atoms that hold them, with the vacuum along +z. The slab is periodic in its plane, so two bonded atoms may be printed a cell apart. The minima and saddles are r²SCAN+rVV10's.", "the path's start": "Ge11 8.84 8.05 14.89; Ge12 11.32 8.02 15.28; Sn15 8.59 12.05 16.05; Ge16 11.29 12.03 15.47; Ge23 8.08 5.93 14.03; Ge27 8.05 10.19 14.14; Ge31 8.12 13.93 14.15; Sn159 7.80 10.67 20.45; Cl160 9.37 9.49 19.25; Cl161 5.77 10.60 19.37; Cl162 7.57 9.69 22.52; Cl163 8.49 12.84 20.75", "the path's end": "Ge11 8.80 7.94 15.26; Ge12 11.29 7.98 15.32; Sn15 8.76 11.98 15.45; Ge16 11.44 12.00 15.39; Ge23 8.11 5.94 14.05; Ge27 8.07 9.91 14.03; Ge31 8.08 14.09 14.06; Sn159 7.33 12.21 17.86; Cl160 8.08 7.99 17.33; Cl161 5.76 10.57 18.45; Cl162 8.51 12.66 19.82; Cl163 5.94 14.11 17.57"}, "run_times": ["relaxations with the learned potential PET-MAD and D3(BJ) (158 atoms): 47 s on 8 vCPUs (AMD EPYC).", "r²SCAN+rVV10 relaxation in our DFT code, with the learned potential PET-MAD choosing the steps, 12 runs (158 to 163 atoms): 155 to 2,307 s each on 16 vCPUs (AMD EPYC, Intel Xeon).", "r²SCAN+rVV10 single point in our DFT code, with a search for lower electronic states, 12 runs (158 to 163 atoms): 265 to 762 s each on 16 vCPUs (AMD EPYC, AMD EPYC 9755, Intel Xeon).", "search for the step's paths with the learned potential PET-MAD and D3(BJ) (163 atoms): 2,020 s on 16 vCPUs (Intel Xeon).", "r²SCAN+rVV10 relaxation of a molecule in our DFT code, with the learned potential PET-MAD choosing the steps (5 atoms): 12 s on 8 vCPUs (AMD EPYC).", "r²SCAN+rVV10 single point of a molecule in our DFT code, with a search for lower electronic states (5 atoms): 16 s on 8 vCPUs (AMD EPYC).", "r²SCAN+rVV10 search for saddles and their ends in our DFT code, with the learned potential PET-MAD choosing the steps (163 atoms): 2,335 s on 16 vCPUs (Intel Xeon).", "search for the lowest product with the learned potential PET-MAD and D3(BJ) (163 atoms): 322 s on 16 vCPUs (Intel Xeon).", "rev-vdW-DF2 single point in our DFT code, with a search for lower electronic states, 3 runs (158 to 163 atoms): 183 to 1,012 s each on 16 vCPUs (AMD EPYC, Intel Xeon).", "RPBE single point in our DFT code, with a search for lower electronic states, 3 runs (158 to 163 atoms): 181 to 521 s each on 16 vCPUs (AMD EPYC, Intel Xeon).", "HSE06-D3(BJ) single point in our DFT code, with a search for lower electronic states, 3 runs (158 to 163 atoms): 44 to 47 s each on one H100.", "ωB97M-V single point in our DFT code, with a search for lower electronic states (163 atoms): 146 s on one H100.", "rev-vdW-DF2 single point of a molecule in our DFT code, with a search for lower electronic states (5 atoms): 15 s on 8 vCPUs (AMD EPYC).", "RPBE single point of a molecule in our DFT code, with a search for lower electronic states (5 atoms): 8 s on 8 vCPUs (AMD EPYC).", "HSE06-D3(BJ) single point of a molecule in our DFT code, with a search for lower electronic states (5 atoms): 21 s on 8 vCPUs (AMD EPYC).", "r²SCAN+rVV10 force constants by finite differences in our DFT code, 2 runs (158 to 163 atoms): 1,947 to 4,347 s each on 16 vCPUs (AMD EPYC, Intel Xeon).", "r²SCAN+rVV10 force constants by finite differences in our DFT code (5 atoms): 138 s on 8 vCPUs (AMD EPYC).", "single points of a molecule or a capped cluster in HSE06-D3(BJ), ωB97M-V, r²SCAN+rVV10, in a triple-zeta basis, in our DFT code, 2 runs (5 to 23 atoms): 7 to 62 s each on 8 vCPUs (AMD EPYC, Intel Xeon).", "single points of a molecule or a capped cluster in HSE06-D3(BJ), ωB97M-V, r²SCAN+rVV10, in a triple-zeta basis, in our DFT code (28 atoms): 51 s on 16 vCPUs (AMD EPYC)."]}